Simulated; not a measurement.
{"formula": "Li4Mn3NbS8", "space_group": "R-3m", "property": "relaxed structure and formation energy", "method": {"name": "r²SCAN", "program": "dft", "known_error": "On magnetic metals in our tests, it missed measured formation enthalpies by 0.08 eV per atom and volumes by 2% on average. Its competing phases and elements may have used any of our builds. Put on one zero, their energies agreed within 0.13 meV per atom in nine of ten, but about one magnetic run in fifty ended in another state."}, "notes": ["A learned potential took the relaxation's first steps, and DFT finished it. No distortion of lower symmetry was looked for, except any that an order of spins or orbitals brings, so the crystal may be unstable against one.", "The hull is built from a list of measured and predicted phases of these elements, in the same method. Most of those were relaxed by a learned potential and then loosely by DFT, which in a few left the potential's cell as it was.", "In our tests the cohesive energies of 22 transition metals missed by 0.4 eV per atom on average, and a compound carries its elements' errors in proportion.", "The states at the Fermi level are averaged over about 0.1 eV.", "A label such as Li1 counts that element's sites, in the structure's order.", "Our list of phases has no other structure of this formula, so none was compared.", "Without a U, r²SCAN can turn an insulating sulfide or selenide with moments into a metal, as r²SCAN did GaV₄S₈ in our tests, though most such metals had no gap in HSE06 either.", "r²SCAN can give a metal moments that are too large, or that the real one lacks, and can choose the wrong order."], "caution": "Some of these results are doubtful; see the notes after them.", "values": {"formation_energy_eV_per_atom": -1.218, "energy_above_hull_meV_per_atom": 35, "cohesive_energy_eV_per_atom": 4.1, "band_gap_eV": 0.0, "states_at_fermi_level_per_eV_per_atom": 0.28, "unenhanced_sommerfeld_coefficient_mJ_per_K2_per_mol_of_atoms": 0.66, "density_g_per_cm3": 3.33, "volume_Å3_per_atom": 16.89, "magnetic_order": "ferromagnetic", "kind_of_order_is_decided_in_this_method": false, "net_moment_μB_per_formula_unit": 14.0, "dimensions_of_bonding": 3, "is_polar": false, "nearest_neighbours_Å": {"Mn–S": 2.46, "Nb–S": 2.48, "Li–S": 2.58}, "neighbours": {"Li1": "6 S at 2.65 Å [LiS₆ octahedron]", "Li2": "6 S (4 at 2.58 and 2 at 2.68 Å) [LiS₆ octahedron, angles 86 to 94°]", "Mn": "6 S (2 at 2.46 and 4 at 2.55 Å) [MnS₆ octahedron, angles 87 to 93°]", "Nb": "6 S at 2.48 Å [NbS₆ octahedron]", "S1": "3 Mn at 2.46 Å and 3 Li at 2.68 Å", "S2": "1 Nb at 2.48 Å, 2 Mn at 2.55 Å and 3 Li (2 at 2.58 and 1 at 2.65 Å)"}, "shortest_distances_of_other_pairs_Å": {"Li–Li": 3.61, "Mn–Mn": 3.61, "Mn–Nb": 3.61, "Li–Mn": 3.64, "Li–Nb": 3.64}, "lowest_mixture_of_other_formulas": [{"formula": "LiMnS2", "space_group": "Pnnm", "share_of_atoms": 0.679, "formation_energy_eV_per_atom": -1.166, "structure_is_from": "our own calculations"}, {"formula": "Li5Nb7S14", "space_group": "C2/c", "share_of_atoms": 0.232, "formation_energy_eV_per_atom": -1.468, "structure_is_from": "the Materials Project"}, {"formula": "Li2S", "space_group": "Fm-3m", "share_of_atoms": 0.054, "formation_energy_eV_per_atom": -1.511, "structure_is_from": "the Materials Project"}, {"formula": "MnS", "space_group": "F-43m", "share_of_atoms": 0.036, "formation_energy_eV_per_atom": -1.12, "structure_is_from": "the Materials Project"}], "energy_above_that_mixture_meV_per_atom": 35}, "structure": {"cell": {"a": 7.226, "c": 17.925}, "sites": [["Li", "3a", 0, 0, 0], ["Li", "9e", 0.5, 0, 0], ["Mn", "9d", 0.5, 0, 0.5], ["Nb", "3b", 0, 0, 0.5], ["S", "6c", 0, 0, 0.2398], ["S", "18h", 0.1622, 0.8378, 0.5795]], "relaxed_in": "r²SCAN", "before_relaxation": {"source": "a calculated one from the Alexandria database", "space_group": "R-3m", "cell": {"a": 7.184, "c": 17.971}, "sites": [["Li", "3a", 0, 0, 0], ["Li", "9e", 0.5, 0, 0], ["Mn", "9d", 0.5, 0, 0.5], ["Nb", "3b", 0, 0, 0.5], ["S", "6c", 0, 0, 0.2405], ["S", "18h", 0.1648, 0.8352, 0.579]]}}, "notes_on_the_results": {"notes": ["Through its 6 S, Li1 shares edges with 6 Li and 6 Mn, and corners with 6 Nb. Through its 6 S, Li2 shares edges with 6 Li, 4 Mn and 2 Nb, and corners with 6 Mn. Through its 6 S, Mn shares edges with 6 Li, 4 Mn and 2 Nb, and corners with 6 Li. Through its 6 S, Nb shares edges with 6 Li and 6 Mn, and corners with 6 Li.", "The formation energy is relative to bcc Li, antiferromagnetic δ-Mn (lower in r²SCAN than its usual form), bcc Nb and orthorhombic S₈.", "The MnS in the mixture lies 45 meV per atom below its usual form, which is in space group Fm-3m (COD 9008675).", "The magnetic order is undecided, since the lowest states are too close to rank with confidence.", "The Nb ions lie on a symmetry axis and, by a rough count from the net moment, may have their d level partly filled, and no run started from a Jahn–Teller distortion that alternates from ion to ion. So r²SCAN could have missed a gap that needs such a distortion, or an order of the orbitals or charges."]}, "run_times": {"relaxation_and_ground_state": ["The learned potential PET-OMat, first guess at the structure, which DFT may not use (16 atoms): 8 s on 4 vCPUs (Intel Xeon).", "r²SCAN single point, 4 runs (16 atoms, spin-polarised): from 17 s (50 k-points) to 20 s (5×5×5 k-mesh, light settings) on 4 vCPUs (Intel Xeon), summing to 73 s.", "r²SCAN single point, 17 runs (spin-polarised): from 9 s to 61 s (both of those: 32 atoms, 64 k-points, light settings) on 16 vCPUs (Intel Xeon), summing to 7.2 min.", "r²SCAN relaxation (16 atoms, 196 k-points, spin-polarised, 6 steps): 15 s on 16 vCPUs (Intel Xeon).", "r²SCAN single point with band energies, 2 runs (16 atoms, 9×9×9 k-mesh, spin-polarised): 19 s (bands at 3 k-points) and 94 s (bands at 101 k-points) on 16 vCPUs (Intel Xeon).", "Together these used 2.6 vCPU-hours."]}}